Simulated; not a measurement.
{"formula": "Ca3Hg2", "space_group": "P4/mbm", "property": "optical response and colour of a metal", "method": {"name": "r²SCAN", "program": "dft", "known_error": "In our tests on 21 metals, its reflectance near 633 nm missed the measured one by 4 percentage points in the median, but by 19 to 28 in copper, TiN and AuAl₂, and in an earlier test by 38 in VN."}, "notes": ["The spectrum is that of independent particles, without local fields or spin–orbit coupling. The free electrons' damping isn't calculated, but taken as 0.1 eV. The transitions between bands are smeared by 0.1 eV, and their lifetimes, which would smooth peaks and dips, are left out.", "A reflectance is a flat surface's at normal incidence, and the colour is that of its mirror reflection in daylight. They and ε are means over polarisations. The film is free-standing and has that mean ε, and the sunlight is AM1.5G. The sphere is far smaller than the wavelength, and a value for a range is a mean over photon energy.", "The lowest plasmon is taken as the first energy at which ε₁ rises through zero with an ε₂ under 2, or under 5 if that zero is sharp. The strongest peak of energy loss can lie far higher."], "structure": {"cell": {"a": 8.444, "c": 4.23}, "sites": [["Ca", "2a", 0, 0, 0], ["Ca", "4h", 0.1577, 0.6577, 0.5], ["Hg", "4g", 0.3615, 0.8615, 0]], "relaxed_in": "r²SCAN", "starting_structure": "a calculated one from the Materials Project"}, "values": {"unscreened_plasma_energy_of_free_electrons_eV": 4.1, "least_unscreened_plasma_energy_over_polarisations_eV": 3.9, "polarisation_of_plasmon_and_onset": "along c", "lowest_plasmon_eV": 4.03, "interband_onset_eV": null, "width_of_clear_window_above_plasmon_eV": 0.0, "reflectance_percent": {"450 nm": 74, "550 nm": 74, "633 nm": 76, "650 nm": 76}, "permittivity_at_633_nm": {"ε1": -13, "ε2": 8.3}, "interband_ε2": {"0.5 eV": 72, "0.75 eV": 38, "1 eV": 26, "1.25 eV": 22, "1.5 eV": 18, "2 eV": 7.6, "3 eV": 1.7, "5 eV": 4.1}, "plasmonic_quality_−ε1/ε2_at_633_nm": 1.5, "colour_CIELAB": {"L*": 89, "a*": 1, "b*": 1, "C*": 1}, "sunlight_absorbed_by_an_opaque_piece_percent": 26, "daylight_through_a_10_nm_film_percent": 46, "width_of_hyperbolic_range_eV": 0.0, "absorption_of_a_small_sphere_in_water_um2_per_um3": {"400 to 700 nm": 52, "700 to 1350 nm": 4.7}, "mean_interband_ε2_from_800_to_2500_nm": 32}, "ground_state": {"method": "r²SCAN", "program": "dft", "energy_above_hull_meV_per_atom": 0, "magnetic_order": "none"}, "notes_on_the_results": {"notes": ["The free electrons' plasma energy is 4.10 eV (3.9 across c and 4.5 along c). The plasmon is given for light polarised along c, where the crystal conducts best. With the transitions between bands, the lowest plasmon lies at 4.03 eV, where that polarisation's ε₁ rises through zero and ε₂, with the free electrons' part, is 1.7. By axis, the lowest plasmons are: 3.71 eV across c and 4.03 eV along c.", "Up to 8 eV, the mean ε₂ of the transitions between bands has a local peak of 4.6 at 5.2 eV. For light polarised along c, the ε₂ of the transitions between bands is already over 1 at 0.3 eV, the lowest energy that is looked at, so no onset is given. It is over 1 at the plasmon, so no clear window, in which it would stay under 1, opens there.", "At 633 nm, depending on the polarisation, it reflects 74% across c and 78% along c, a contrast of 4 points.", "Between 0.5 and 5 eV, a small sphere of it in water absorbs with its most prominent peak at 3.12 eV, where its cross-section for each volume is 213 μm² per μm³ and ε is −3.2 + 1.4i for the polarisation that absorbs most. The sphere's plasmon needs ε₁ near −3.5 and a small ε₂.", "From 5.22 eV to 5.66 eV, ε₁ is negative for one polarisation and positive for another, and that is the widest of several such stretches. But to count as hyperbolic it has to be larger in size than ε₂ in both, and no such range is 0.05 eV wide. Within that stretch it comes nearest at 5.56 eV, where ε is −1.0 + 3.8i across c and 1.6 + 4.9i along c."]}, "run_times": {"this_property": ["r²SCAN single point with independent-particle optics (10 atoms, 192 k-points, 112 empty bands): 38 min on 4 vCPUs (AMD EPYC)."]}}